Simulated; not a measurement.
{"formula": "RbLiCrO4", "space_group": "P31c", "property": "orbital make-up of the electronic states", "method": {"name": "r²SCAN, with Löwdin's projections of the states", "program": "our DFT code", "known_error": "In our tests on 61 crystals, our DFT code and VASP agreed within 0.05 eV on a centre and 1 point on a share nine times in ten, but another choice of orbitals often changes a share by 10 to 60% of itself, and typically moves a centre by 0.1 eV, or by 0.3 for an early metal's d and 0.7 for a metal's p."}, "notes": ["Our DFT code projects the states on free atoms' orbitals, made orthogonal by Löwdin's method, and our own script averages over energy, so counts and shares are approximate.", "A shell's centre is the mean energy of the middle 80% of its filled states, over all its element's atoms, and its marks are the means around their 10% and 90% points. Its count includes its share of the bonds, so a formally empty shell has one too.", "What a shell has below the lowest energy that is counted, as in the 2s bands of N, O and F, is left out, so its count can be short.", "Energies are from the valence-band top, and states are counted down to −12 eV, or −17 for Rb 4p. A shell may have gaps between its marks, so its centre is a mean and needn't be a level. Weight in a distant band can pull a mark far out, and the centre too.", "The shares of the highest filled and the lowest empty state are means over any states that are degenerate with them. Those within 0.3 eV can differ, since a flatter band nearby can outweigh that state.", "The rest of the states lies in shells that aren't named, such as most elements' outer s, or in no orbital, as between the atoms. Most metals' empty p shells aren't projected on, so their neighbours' counts and shares take in part of that weight.", "These states are calculated without spin–orbit coupling, which would split Rb 4p.", "The remaining notes are on the crystal's structure and ground state.", "In a chromate or an alkali metal's vanadate, the gap in r²SCAN can be too wide, as four were by 15 to 23% in our tests."], "structure": {"cell": {"a": 5.365, "c": 9.187}, "sites": [["Rb", "2a", 0, 0, 0], ["Li", "2b", "1/3", "2/3", 0.1849], ["Cr", "2b", "1/3", "2/3", 0.7966], ["O", "2b", "1/3", "2/3", 0.9753], ["O", "6c", 0.0371, 0.3841, 0.7397]], "relaxed_in": "r²SCAN", "starting_structure": "a calculated one from the Materials Project"}, "values": {"filled_shells": {"Rb 4p": {"electrons_per_atom": 6.0, "centre_eV": -8.26, "lower_mark_eV": -8.3, "upper_mark_eV": -8.2}, "Cr 3d": {"electrons_per_atom": 3.9, "centre_eV": -3.42, "lower_mark_eV": -3.8, "upper_mark_eV": -3.1}, "O 2p": {"electrons_per_atom": 4.8, "centre_eV": -1.8, "lower_mark_eV": -3.6, "upper_mark_eV": -0.2}}, "shares_within_0.3_eV_of_the_valence_band_top_percent": {"O 2p": 99, "the rest": 1}, "shares_within_0.3_eV_of_the_conduction_band_bottom_percent": {"Cr 3d": 53, "O 2p": 40, "the rest": 7}, "shares_of_the_highest_filled_state_percent": {"O 2p": 99, "the rest": 1}, "shares_of_the_lowest_empty_state_percent": {"Cr 3d": 53, "O 2p": 39, "the rest": 9}}, "ground_state": {"method": "r²SCAN", "program": "our DFT code", "energy_above_hull_meV_per_atom": 0, "magnetic_order": "none"}, "notes_on_the_results": {"notes": ["The highest energy at which Rb 4p holds most of the states is −8.14 eV, and the next band begins 4.20 eV above that."]}, "run_times": {"this_property": ["Our DFT code, r²SCAN single point with density of states (14 atoms, 108 k-points, 864-point k-mesh for the density of states): 20 s on 16 vCPUs (AMD EPYC)."]}}